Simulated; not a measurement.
{"formula": "Ba2LaGaTe5", "space_group": "Cmc2_1", "property": "electric field gradients and quadrupole couplings", "method": {"name": "r²SCAN+rVV10", "program": "dft", "known_error": "In our tests on 74 crystals, 83 quadrupole couplings of various elements lay typically 10% from the measured ones, and within 25% four times in five, though small ones can be far off."}, "notes": ["The gradients are for atoms at rest. Vzz is the tensor's principal value of largest size. A coupling is the size of eQVzz/h, for the isotope's tabulated quadrupole moment Q (Stone, IAEA, INDC(NDS)-0833, 2021). A site's number counts its element's sites in the structure's order.", "Spin–orbit coupling is left out, which can move the gradients at and beside Te. In our tests it moved some heavy elements' by next to nothing, and Bi's in Bi₂Se₃ by over half.", "The remaining notes are on the crystal's structure and ground state.", "Without spin–orbit coupling, a narrow gap in r²SCAN+rVV10 of a compound of Sb, Te, Hg or Tl can be too wide as well as too narrow.", "With spin–orbit coupling a gap in r²SCAN+rVV10 is usually too narrow, so it needn't be nearer the real one than the gap without."], "caution": "Some of these results are doubtful; see the notes after them.", "values": {"sites": {"Ba1": {"Vzz_1e21_V_per_m2": 3.26, "asymmetry": 0.28, "isotope": "137Ba", "quadrupole_coupling_size_MHz": 18.6, "highest_NQR_line_MHz": 9.43}, "Ba2": {"Vzz_1e21_V_per_m2": 6.01, "asymmetry": 0.72, "isotope": "137Ba", "quadrupole_coupling_size_MHz": 34.3, "highest_NQR_line_MHz": 18.6}, "La": {"Vzz_1e21_V_per_m2": 1.15, "asymmetry": 0.56, "isotope": "139La", "quadrupole_coupling_size_MHz": 5.71, "highest_NQR_line_MHz": 1.18}, "Ga": {"Vzz_1e21_V_per_m2": -4.13, "asymmetry": 0.06, "Vzz_axis": "towards a neighbouring Te", "isotope": "69Ga", "quadrupole_coupling_size_MHz": 17.1, "highest_NQR_line_MHz": 8.55}, "Te1": {"Vzz_1e21_V_per_m2": -38.4, "asymmetry": 0.99}, "Te2": {"Vzz_1e21_V_per_m2": -1.1, "asymmetry": 0.84}, "Te3": {"Vzz_1e21_V_per_m2": 29.9, "asymmetry": 0.02}, "Te4": {"Vzz_1e21_V_per_m2": 4.62, "asymmetry": 0.52}, "Te5": {"Vzz_1e21_V_per_m2": 42.2, "asymmetry": 0.06}}}, "structure": {"cell": {"a": 4.549, "b": 20.348, "c": 14.267}, "sites": [["Ba", "4a", 0, 0.1207, 0], ["Ba", "4a", 0, 0.1217, 0.3529], ["La", "4a", 0, 0.1999, 0.6594], ["Ga", "4a", 0, 0.4419, 0.2668], ["Te", "4a", 0, 0.0352, 0.6628], ["Te", "4a", 0, 0.2993, 0.0061], ["Te", "4a", 0, 0.3155, 0.322], ["Te", "4a", 0, 0.353, 0.6761], ["Te", "4a", 0, 0.4979, 0.9257]], "relaxed_in": "r²SCAN+rVV10", "starting_structure": "a calculated one from the Alexandria database"}, "ground_state": {"method": "r²SCAN+rVV10", "program": "dft", "energy_above_hull_meV_per_atom": 13, "magnetic_order": "none"}, "notes_on_the_results": {"notes": ["Among the atoms of Ga, Vzz lies along 2 different directions.", "By Löwdin's projections, Ga's p orbital along the axis of Vzz holds 0.66 electrons, and the two across it 0.62 each on average. These counts move charge from anions to cations, so they compare only between sites with like neighbours, and to about 0.03 electron. In our tests an imbalance of under 0.2 electron followed the gradient poorly.", "Where the asymmetry is near 1, Vzz's sign and axis say little."]}, "run_times": {"this_property": ["r²SCAN+rVV10 single point with electric field gradients (18 atoms, 81 k-points): 42 s on 16 vCPUs (AMD EPYC).", "r²SCAN+rVV10 single point (18 atoms, 81 k-points): 36 s on 16 vCPUs (AMD EPYC).", "Together these used 21 vCPU-minutes."]}}